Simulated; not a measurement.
{"subject": "Segregation of P in place of Si to the coincidence interface of tetragonal MoSi2(110) with O-terminated α-quartz SiO2(0001)", "series": ["Guests in place of Si at the coincidence interface of tetragonal MoSi2(110) with O-terminated α-quartz SiO2(0001), in which the guest changes", "P in place of Si at the interfaces of MoSi2 (C11b), in which the other material or the faces that meet changes"], "method": "Plane-wave PAW r²SCAN, at a cutoff of 540 eV, with no spin–orbit coupling, zero-point energy or entropy. The periodic cell has 260 sites and one guest for every 1.59 nm² of the interface, 13.6 Å from its images. Its size is fixed, and its second interface, whose atoms are held, is 11.6 Å away across the MoSi2. The learned potential PET-MAD proposed forms at the interface from 94 starts. r²SCAN relaxed 11 of those forms, mostly the likeliest to be lowest. The perfect crystal, in a cell of 81 sites, was searched likewise. Throughout, the perfect crystal included, the guest replaces one Si atom. It may prefer another sort of site, which isn't compared here. A guest beside a vacancy wasn't tried, and a large one may lie lower there. Nor was it tried on the sites of the SiO2 or inside that, where it may lie lower. Relaxations ran to 0.015 eV/Å, looser than the program's default, on 2 k-points with a Gaussian smearing of 0.25 eV. Each energy is a single point on 16 k-points, at a smearing of 0.15 eV, with a search for lower electronic states, extrapolated to no smearing. In those the program solves a few k-points and interpolates to the rest, which isn't its default, and the search's trials take a coarser mesh. The other cells' meshes are about as dense. The other methods are such single points on r²SCAN's lowest structures, scaled to their own volume of MoSi2: PBEsol (510 eV, lengths × 0.9978) and RPBE (510 eV, lengths × 1.0101). Neighbours are an element's atoms up to 1.25 times as far as its nearest. A segregation energy is a form's energy less that of the guest's lowest form in the perfect crystal, so a negative one means that the interface binds it. The perfect crystal's lowest form was also relaxed in r²SCAN in a cell of 432 sites. That changes its lowest energy by -0.05 eV in r²SCAN, -0.05 eV in PBEsol and -0.05 eV in RPBE, and the segregation energies count from there. Whether the guest would dissolve or precipitate isn't tested.", "known_errors": "In our tests on 6 cases at interfaces, twice the area moved the lowest segregation energy by 0.04 eV on average (8% of the mean size, and at most 0.11 eV), and the change in the work of separation by 0.07 eV on average (8% of the mean size, and at most 0.18 eV). Harder searches on other potentials found a form over 0.05 eV lower, in the bulk or at the interface, in none of 20 random cases, and on the faces in 4 of 20. None of those tests had a compound wire or SiO2. In MoSi2 and WSi2 a defect's energy can converge slowly with the cell's size. So a weak binding's sign may differ at a lower coverage. ", "lab_check": "Too few measurements could be compared to pass or fail our segregation energies at interfaces. Against the only one, a loosely measured enthalpy at Al's interface with Al₂O₃, r²SCAN bound the guest too weakly, by 57% of the measured size.", "clean_interface": {"method": "r²SCAN", "surface_cells_of_wire_and_partner": [9, 7], "angle_between_their_shortest_lattice_vectors_deg": 19.0, "wire_strain_percent": 0, "partner_principal_strains_percent": [4.4, 4.0], "wire_thickness_A": 11.6, "partner_thickness_A": 11.3, "wire_atoms_in_a_full_layer": 27, "wire_atoms_added_at_the_interface": 6, "wires_outer_layers": [{"atoms": 6, "spacing_from_the_partners_first_layer_A": 0.84}, {"atoms": 27, "spacing_from_the_partners_first_layer_A": 2.99}], "pairs_across_the_interface": {"Mo-O": {"shortest_A": 1.95, "within_2.64_A": {"pairs_per_nm2": 2.5, "mean_A": 2.26}}, "Mo-Si": {"shortest_A": 3.43}, "Si-O": {"shortest_A": 1.62, "within_2.12_A": {"pairs_per_nm2": 7.5, "mean_A": 1.64}}, "Si-Si": {"shortest_A": 2.95}}, "work_of_separation_J_m2": 5.44, "parted_face": "The faces keep the interface's own arrangement or number of atoms, so they aren't both perfect.", "work_of_adhesion_against_a_perfect_face_J_m2": 4.83, "work_of_parting_one_layer_within_the_wire_J_m2": 3.98, "bonds_that_the_partners_bare_face_formed_A": {"O-O": [1.45, 1.6, 1.61, 1.61, 1.61, 1.62]}, "partner": "Every layer of it has distorted, by 0.36 to 0.96 Å.", "found_by": "learned potentials' searches over translations and the number of the wire's formula units, with the lowest forms relaxed in r²SCAN. The orientation and termination were chosen, and the interface was kept sharp.", "antisites": "The clean interface already has Mo on a site of the crystal's Si (1.3 Å from the plane). Sites here are named by their atoms in the clean cell. So a guest or vacancy in such an atom's place is really on the other sublattice, and its binding includes that antisite's removal, while the other element in its place restores the crystal's order."}, "in_the_perfect_crystal": [{"form": "in place of Si", "r²SCAN": {"site_without_the_guest": {"neighbours": "9 Si at a mean 2.88 Å and 5 Mo at a mean 2.60 Å", "Voronoi_volume_A3": 13.4}, "guest_to_neighbours_A": {"Mo": [2.56, 2.56, 2.56, 2.56, 2.63], "Si": [2.59, 2.67, 2.67, 2.67, 2.67, 3.22, 3.22, 3.22, 3.22]}, "guest_Voronoi_volume_A3": 13.4, "largest_move_of_the_host_A": 0.05, "guest_Bader_charge_e": -0.76}}], "at_the_interface": [{"form": "in place of Si, 1.7 Å from the plane (the roomiest site)", "such_places_per_nm2": 0.63, "r²SCAN": {"site_without_the_guest": {"neighbours": "5 Mo at a mean 2.63 Å, 5 Si at a mean 2.86 Å and 2 O at a mean 3.64 Å", "Voronoi_volume_A3": 17.9}, "guest_to_neighbours_A": {"Mo": [2.45, 2.49, 2.52, 2.65, 2.87], "Si": [2.64, 2.8, 2.92, 3.19, 3.25], "O": [3.22, 3.88]}, "guest_Voronoi_volume_A3": 18.3, "largest_move_of_the_host_A": 0.13, "guest_Bader_charge_e": -0.79, "segregation_energy_eV": -0.63}}, {"form": "in place of Si, 1.7 Å from the plane", "such_places_per_nm2": 0.63, "r²SCAN": {"site_without_the_guest": {"neighbours": "5 Si at a mean 2.64 Å, 4 Mo at a mean 2.60 Å and 2 O at a mean 3.44 Å", "Voronoi_volume_A3": 15.9}, "guest_to_neighbours_A": {"Si": [2.31, 2.54, 2.67, 2.8, 2.87], "Mo": [2.52, 2.58, 2.64, 2.71], "O": [3.12, 3.4]}, "guest_Voronoi_volume_A3": 15.6, "largest_move_of_the_host_A": 0.28, "guest_Bader_charge_e": -1.01, "segregation_energy_eV": -0.62}}, {"form": "in place of Si, 1.7 Å from the plane", "such_places_per_nm2": 0.63, "r²SCAN": {"site_without_the_guest": {"neighbours": "5 Mo at a mean 2.60 Å, 6 Si at a mean 2.89 Å and 3 O at a mean 3.74 Å", "Voronoi_volume_A3": 16.3}, "guest_to_neighbours_A": {"Mo": [2.5, 2.53, 2.54, 2.55, 2.63], "Si": [2.72, 2.76, 2.79, 2.9, 3.22, 3.25], "O": [3.33, 3.87, 4.08]}, "guest_Voronoi_volume_A3": 16.2, "largest_move_of_the_host_A": 0.07, "guest_Bader_charge_e": -0.82, "segregation_energy_eV": -0.62}}, {"form": "in place of Si, 1.7 Å from the plane", "such_places_per_nm2": 0.63, "r²SCAN": {"site_without_the_guest": {"neighbours": "3 Si at a mean 2.60 Å, 5 Mo at a mean 2.64 Å and 2 O at a mean 3.54 Å", "Voronoi_volume_A3": 17.0}, "guest_to_neighbours_A": {"Mo": [2.52, 2.58, 2.6, 2.62, 2.7], "Si": [2.56, 2.59, 2.79, 3.14], "O": [3.44, 3.63]}, "guest_Voronoi_volume_A3": 16.8, "largest_move_of_the_host_A": 0.24, "guest_Bader_charge_e": -0.75, "segregation_energy_eV": -0.59}}, {"form": "in place of Si, 1.8 Å from the plane", "such_places_per_nm2": 0.63, "r²SCAN": {"site_without_the_guest": {"neighbours": "6 Si at a mean 2.74 Å, 4 Mo at a mean 2.57 Å and 1 O at a mean 2.86 Å", "Voronoi_volume_A3": 14.6}, "guest_to_neighbours_A": {"Mo": [2.46, 2.47, 2.54, 2.63], "Si": [2.58, 2.6, 2.63, 2.75, 2.89, 3.13, 3.16], "O": [2.9]}, "guest_Voronoi_volume_A3": 14.6, "largest_move_of_the_host_A": 0.29, "guest_Bader_charge_e": -0.7, "segregation_energy_eV": -0.54}}, {"form": "in place of Si, 1.8 Å from the plane", "such_places_per_nm2": 0.63, "r²SCAN": {"site_without_the_guest": {"neighbours": "4 Mo at a mean 2.59 Å, 7 Si at a mean 2.84 Å and 2 O at a mean 3.41 Å", "Voronoi_volume_A3": 15.8}, "guest_to_neighbours_A": {"Mo": [2.5, 2.51, 2.52, 2.59], "Si": [2.6, 2.65, 2.66, 2.77, 3.07, 3.12, 3.17], "O": [3.27, 3.56]}, "guest_Voronoi_volume_A3": 15.7, "largest_move_of_the_host_A": 0.08, "guest_Bader_charge_e": -0.67, "segregation_energy_eV": -0.53}}, {"form": "in place of Si, 0.5 Å from the plane, towards the SiO2 (the tightest site)", "such_places_per_nm2": 0.63, "r²SCAN": {"site_without_the_guest": {"neighbours": "2 O at a mean 1.62 Å", "Voronoi_volume_A3": 14.1}, "guest_to_neighbours_A": {"O": [1.58, 1.59]}, "guest_Voronoi_volume_A3": 13.7, "largest_move_of_the_host_A": 0.11, "guest_Bader_charge_e": 1.57, "segregation_energy_eV": 1.12}}], "lowest_form": {"segregation_energy_eV": {"r²SCAN": -0.63, "PBEsol": -0.54, "RPBE": -0.61}, "agreement": "The methods agree on the sign. In r²SCAN, PBEsol and RPBE the interface binds the guest. They span 0.09 eV, or 14% of the largest."}, "cohesion": {"method": "The cell is parted between its two materials by 13 Å of vacuum, with a dipole correction, and relaxed. The change in the work of separation is the guest's energy on the faces less that in its lowest form at the interface (Rice and Wang's measure), so a positive one strengthens it and a negative one embrittles it. This is ideal brittle parting, with no plasticity, and it matters only as far as the guest gathers there. r²SCAN relaxed 6 of the potential's forms on the faces. The two materials stay joined at the cell's second interface.", "lab_check": "This sort missed its lab check, of the sign of a guest's effect on adhesion. With the guest in the lowest form that counted on either face, r²SCAN (in some cases r²SCAN+rVV10) had the right sign in 12 of 13 cases where it lowers a measured adhesion, and in 6 of 11 where it raises one (3 of 11 before we found values on oxides' faces unsound, and stopped counting them). With the guest kept on the wire's face those were 9 of 13 and 9 of 11. Most of the measurements are loose, and a bare face can be far more reactive than a real one.", "doubts": ["The bare oxygen-rich face is far more reactive than a real one, and the lowest way of pairing its oxygens wasn't searched for.", "Some of these results are doubtful; see the notes after them."], "with_the_guest_on_the_face_of_the_wire": {"form": "in place of Si, 0.2 Å beneath the outermost plane of the face of MoSi2", "r²SCAN": {"site_without_the_guest": {"neighbours": "2 Si at a mean 2.33 Å and 2 Mo at a mean 2.91 Å"}, "guest_to_neighbours_A": {"Si": [2.22, 2.24], "Mo": [2.86, 2.89]}, "largest_move_of_the_host_A": 0.2, "guest_Bader_charge_e": -1.25, "change_in_work_function_eV": 0.07, "segregation_energy_eV": -1.84}, "change_in_work_of_separation_eV_per_guest": {"r²SCAN": -1.22, "PBEsol": -1.12, "RPBE": -1.1}, "at_this_coverage": {"r²SCAN": {"J_m2": -0.12, "percent_of_the_clean_work": -2.3}}, "agreement": "The methods agree on the sign. In r²SCAN, PBEsol and RPBE it lowers the work of this parting, which may not be the easiest. They span 0.12 eV, or 10% of the largest."}, "with_the_guest_on_the_face_of_the_other_material": "No value is given. That parting may be the easier one.", "notes_on_the_results": {"doubts": ["The host's moves on the faces count from a stored cell, which moves by up to 0.2 Å with no guest.", "In r²SCAN, PBEsol and RPBE, on the faces, the cell without the guest is magnetic, and the guest can change its moments.", "The clean MoSi2 parts more easily within itself, so this isn't where the joint would break, and its own atoms may also gain by staying on the other face.", "So its faces are metastable, and the value of a guest that disturbs them is unsure by up to about 2.0 eV."]}}, "structure": {"about": "The lowest form at the interface, relaxed in r²SCAN, in Å, from the guest outwards. The interface is normal to z.", "cell": [[13.552, 0.0, 0.0], [6.744, 11.755, 0.0], [-0.234, 0.089, 22.927]], "atoms": "P 0.00 0.00 0.00; Mo 1.99 -1.41 -0.14; Mo 0.84 0.59 -2.27; Mo -0.22 2.51 0.02; Si -0.29 -2.63 -0.01; Mo 2.11 1.23 1.02; Si -1.39 -0.72 -2.32; Mo -2.54 -1.33 -0.06; Si -2.63 1.26 -0.01; Si 0.88 -2.06 -2.28; O 0.06 2.38 2.17; Si -1.39 1.88 -2.25; O 2.58 0.68 2.82; Si -3.16 -0.75 2.16; Si 3.10 -0.73 -2.30; Si 0.86 3.15 -2.23; Si 4.19 -0.11 -0.10; Si 3.10 1.87 -2.23; Mo -1.39 -3.33 -2.28; O -2.26 -1.07 3.48; Si 2.06 3.78 -0.01; Mo -3.65 0.57 -2.29; Mo 1.97 -3.94 0.46; Si -2.50 3.78 -0.02; Si -0.24 -0.07 -4.56; Si -2.50 -3.93 0.02; Si -0.53 3.14 3.46; Si -3.65 -2.03 -2.25; O -0.91 -3.43 3.18; Si -0.04 -4.33 2.16; Si -4.84 -0.07 -0.11; Mo 4.30 2.46 0.03; Si -1.45 -2.28 4.19; Si 4.23 -2.77 0.02; Si -0.24 5.11 -0.07; Si 1.99 1.23 -4.55; Mo 3.13 -3.38 -2.27; Mo 2.00 -1.39 -4.52; Si 3.45 -0.29 3.79; O -1.72 2.31 4.26; Mo -1.40 4.46 -2.27; Si 0.91 -4.63 -2.21; Mo -0.26 2.52 -4.55; O -0.19 -1.65 4.94; Mo -0.26 -5.25 -0.07; O -4.51 -0.02 2.77; Si -0.27 -2.71 -4.55; O 1.56 -4.28 2.77; Si -2.52 1.22 -4.53; Si -3.67 3.17 -2.27; Mo -2.52 -1.39 -4.53; O 2.43 -1.18 4.68; Mo -4.83 2.53 -0.14; O 4.47 -1.27 2.98; Si -4.84 -2.70 -0.01; O -1.20 4.57 2.99; O 0.66 3.50 4.51; Mo 5.36 0.57 -2.31; Mo 3.12 4.47 -2.28; Si 1.19 -1.32 5.70; Si 5.37 -2.07 -2.27; Si 4.27 -0.07 -4.55; Si -2.32 5.41 2.16; Si 1.99 3.84 -4.55; Si 0.85 5.79 -2.31; Si -3.64 -4.65 -2.28; Si 2.02 -4.00 -4.52; Si -5.92 -0.75 -2.33; Si -3.03 2.23 5.21; Si -2.51 3.84 -4.56; O -2.52 -3.00 5.17; O -4.39 2.05 4.33; O 0.96 0.08 6.48; O 4.44 0.56 4.78; Si -2.50 -3.99 -4.57; Si -5.43 1.07 3.57; Si 6.51 1.12 -0.11; Si -4.77 -0.08 -4.57; Si 5.36 3.17 -2.24; Si 4.23 5.14 -0.06; Si 5.75 2.68 2.05; Mo 4.25 2.52 -4.56; Si 4.26 -2.72 -4.51; Mo 0.88 0.54 -6.77; Si -0.29 5.12 -4.58; Si 2.40 -5.17 3.88; Si -1.42 -0.78 -6.75; Mo -0.25 -5.31 -4.51; O -2.94 0.98 6.25; Si 1.82 3.79 5.60; Mo -4.79 2.53 -4.53; O 3.29 3.94 4.91; Si -4.77 -2.70 -4.53; Mo -4.73 -5.33 -0.10; O 3.54 -4.24 4.56; Mo -5.90 -3.36 -2.30; O -3.63 5.35 3.17; Si 0.85 -2.05 -6.88; Si -1.38 1.88 -6.85; Mo -7.11 -1.42 -0.12; O 5.38 3.62 3.34; O 1.47 -2.54 6.73; O 1.94 2.55 6.62; O 3.65 5.66 3.00; Si -4.39 -5.49 2.22; Si 3.12 -0.86 -6.70; O -5.20 -2.77 4.82; Si 4.41 4.70 4.06; Si -3.97 -2.83 5.86; Si 6.54 3.94 0.02; Si 0.85 3.17 -6.91; O 1.30 -5.74 4.89; Mo -1.37 -3.35 -6.75; Si 1.37 1.29 7.45; Mo -3.67 0.56 -6.75; O -3.22 3.61 6.04; Si 3.10 1.98 -6.83; O 7.17 1.93 2.55; O -6.44 0.28 4.55; O -4.01 -1.44 6.67; Si -3.63 -2.06 -6.86; Si 6.49 1.22 -4.57; O -5.34 -4.94 3.41; Si -6.96 -4.04 -0.02; Si 4.22 5.14 -4.58; Si -3.39 -0.12 7.36; Si 5.86 0.53 5.57; Mo 3.15 -3.36 -6.74; Si 7.64 1.88 -2.30; Si -7.75 -1.71 2.15; O -7.08 -2.87 3.06; Si 0.84 -4.66 -6.74; Si 5.37 5.81 -2.31; O -0.14 -4.68 6.79; Mo -1.40 4.50 -6.82; Si -6.23 -3.77 4.08; O 1.49 5.17 6.39; Si -3.65 3.15 -6.83; O -2.04 -0.56 8.15; O 0.05 1.79 8.24; Mo -4.76 -5.32 -4.54; Mo -7.05 -1.37 -4.55; Si 0.66 -3.59 7.68; O 4.74 -3.03 6.52; Mo 3.12 4.51 -6.80; Mo 5.40 0.56 -6.88; Si 6.50 3.84 -4.53; O 2.52 0.74 8.45; Si -0.40 -0.07 -8.84; O -1.33 4.04 7.78; O 6.05 1.97 6.24; O 5.91 -0.66 6.67; Si -2.68 4.65 7.15; O -4.18 -4.13 6.77; O -0.44 -2.74 8.53; Si 5.40 -2.05 -6.87; Si 0.87 5.80 -6.82; Si -3.64 -4.63 -6.85; Si -5.93 -0.77 -6.82; Mo 7.61 4.49 -2.28; O 5.38 5.64 4.97; Si -7.02 -4.00 -4.56; Si 5.36 3.20 -6.86; Mo -0.28 2.52 -9.02; Mo 1.98 -1.50 -9.04; Si 3.61 0.29 -8.65; Si 5.35 -1.92 7.52; Si -1.36 -1.58 9.21; Si -0.60 3.12 8.89; Mo -2.55 -1.41 -8.99; O 4.12 -1.44 8.42; O -4.55 0.46 8.32; Mo -5.91 -3.34 -6.74; Si -8.15 -4.68 -2.27; Si -2.56 1.15 -9.32; O 1.76 -4.37 8.58; Si -0.35 -2.66 -9.42; Si 1.99 -4.01 -8.80; Si 3.29 -0.39 9.32; O -7.32 -4.51 5.00; O 4.88 3.53 7.97; Si -4.75 -0.04 -8.91; Si 8.74 5.16 -0.03; Si 6.31 3.11 7.34; O -0.38 -0.71 10.18; Mo 4.21 2.59 -9.06; Si -2.58 3.73 -9.27; O -3.85 4.96 8.22; O 0.61 3.99 9.55; Si 1.98 3.99 -9.39; Si -4.73 -5.48 7.45; Si 7.65 1.90 -6.79; Mo -4.78 2.51 -8.94; O 2.20 -1.27 10.15; O -1.74 2.73 9.96; Si 1.80 1.60 -10.19; Si 5.40 5.82 -6.84; Mo -0.18 -5.26 -9.08; O 3.29 5.68 8.24; Si 4.21 -2.69 -9.30; Si -0.26 5.15 -9.24; O -2.56 -2.25 10.04; O 6.98 4.42 6.66; Si 6.74 5.78 5.84; Si -2.49 -4.11 -9.48; Mo -9.24 -5.37 -0.03; Si -4.78 -2.61 -9.29; O 1.61 -0.06 -10.69; Si -5.41 1.43 9.29; Si 4.22 4.60 8.99; Si 8.74 5.13 -4.54; O 0.77 -2.38 -10.84; Mo 7.63 4.50 -6.75; Si 2.41 -5.70 9.28; O 4.36 0.35 10.27; Si 0.90 -1.06 11.09; O 3.26 3.80 10.00; Si 4.27 5.15 -8.98; O -6.99 -2.55 8.40; Si 6.54 1.38 -9.09; O -2.29 1.14 -11.00; Si -8.80 -4.36 5.64; O -4.35 2.18 10.24; Si 1.78 3.69 10.63; Mo -4.79 -5.24 -8.95; O 1.59 2.17 11.14; O -5.98 -5.03 8.39; O 7.34 2.55 8.44; Mo -7.01 -1.45 -9.12; Mo -9.28 -5.32 -4.52; Si -8.18 -4.67 -6.82; Si -2.95 2.47 10.99; O -4.98 -3.27 10.02; Si 9.89 5.79 -2.26; O -4.00 -2.00 -10.80; Si -6.35 -3.74 9.31; O -2.98 3.65 -10.95; Si -3.70 -2.92 10.95; Si -6.92 -3.95 -8.90; O 1.87 4.59 -11.02; O -6.52 0.62 10.16; O 4.29 -3.80 -10.72; O 5.77 1.33 -10.63; O -1.24 5.72 -10.68; Si 6.56 3.88 -9.51; O -0.09 -5.25 -11.08; O -2.85 -4.26 -11.16; O 5.43 5.38 9.71; Si 5.74 0.30 11.11; O -9.06 -5.69 6.49; O 6.20 -1.18 -11.05; Si 9.91 5.79 -6.78; O -7.45 -4.17 10.42; Si 8.79 5.05 -8.91; O 6.63 3.88 -11.20; Si 6.57 5.34 10.87; Mo -9.33 -5.28 -9.02; O 8.03 5.35 10.17; Si -8.72 -4.77 11.19; O -9.84 -5.27 10.16"}, "run_times": ["relaxations with the learned potential PET-MAD, which propose the guest's sites, 3 runs (81 to 260 atoms): 51 to 1,337 s each on 16 vCPUs (AMD EPYC, Intel Xeon).", "r²SCAN relaxation, 3 runs (81 atoms): 46 to 82 s each on 8 vCPUs (AMD EPYC).", "r²SCAN single point, with a search for lower electronic states, in the DFT code, 4 runs (81 atoms): 222 to 534 s each on 8 vCPUs (AMD EPYC, Intel Xeon).", "PBEsol stresses of the perfect crystal, for its lattice, in the DFT code (3 atoms): 20 s on 16 vCPUs (AMD EPYC).", "PBEsol single point, with a search for lower electronic states, in the DFT code, 4 runs (81 atoms): 78 to 156 s each on 8 vCPUs (AMD EPYC).", "RPBE stresses of the perfect crystal, for its lattice, in the DFT code (3 atoms): 19 s on 16 vCPUs (AMD EPYC).", "RPBE single point, with a search for lower electronic states, in the DFT code, 4 runs (81 atoms): 88 to 422 s each on 8 vCPUs (AMD EPYC, Intel Xeon).", "r²SCAN relaxation, 13 runs (260 atoms): 191 to 1,250 s each on 16 vCPUs (AMD EPYC, Intel Xeon).", "r²SCAN single point, with a search for lower electronic states, in the DFT code, 8 runs (260 atoms): 854 to 3,473 s each on 32 vCPUs (AMD EPYC, Intel Xeon).", "PBEsol single point, with a search for lower electronic states, in the DFT code, 6 runs (260 to 432 atoms): 20 to 101 s each on one H100.", "PBEsol single point, with a search for lower electronic states, in the DFT code (260 atoms): 448 s on 32 vCPUs (AMD EPYC).", "RPBE single point, with a search for lower electronic states, in the DFT code, 6 runs (260 to 432 atoms): 21 to 95 s each on one H100.", "RPBE single point, with a search for lower electronic states, in the DFT code (260 atoms): 518 s on 32 vCPUs (Intel Xeon).", "r²SCAN relaxation, in which at least one calculation stopped for want of memory: 2,984 s on 16 vCPUs (Intel Xeon).", "r²SCAN relaxation, 11 runs (260 to 432 atoms): 14 to 125 s each on one H100.", "r²SCAN single point, with a search for lower electronic states, in the DFT code, 6 runs (260 to 432 atoms): 49 to 309 s each on one H100.", "rev-vdW-DF2 stresses of the perfect crystal, for its lattice, in the DFT code (3 atoms): 36 s on 16 vCPUs (Intel Xeon).", "rev-vdW-DF2 single point, with a search for lower electronic states, in the DFT code, 2 runs (81 atoms): 104 to 112 s each on 8 vCPUs (AMD EPYC).", "rev-vdW-DF2 single point, with a search for lower electronic states, in the DFT code, 2 runs (432 atoms): 22 to 34 s each on one H100."]}